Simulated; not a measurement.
{"formula": "CaLa2Ta2N6", "space_group": "I4/mmm", "property": "Seebeck coefficient against doping and temperature", "of": {"carriers": "holes"}, "method": {"name": "Boltzmann equation at a constant relaxation time, on HSE06's bands with spin–orbit coupling, as our own script fitted them to its levels and r²SCAN's", "program": "The DFT code and BoltzTraP2 26.3.1", "known_error": "In our tests on 16 doped crystals with gaps under 1 eV in r²SCAN, it missed 66 measured coefficients by 20 μV/K in the median, and nine in ten by under 70. Our checks add no k-points between the lines that a note describes, so a value can occasionally be off by several times what they show, above all where many bands cross near an edge, as in a supercell."}, "notes": ["Each mass is that of one parabolic band with as many holes and the same conductivity or Seebeck coefficient. Those are of the holes alone, and count the undoped crystal's own among them.", "While one sign of carrier conducts, the coefficient depends on how the relaxation time changes with energy, and not on its length. The second set of values has scattering in proportion to the density of states, which in doped crystals missed measurements by more, nearly always falling short, and sometimes had the wrong sign.", "The highest power factor is sought among the dopings of 10¹⁷ to 10²¹ per cm³ that give the coefficient the carriers' own sign, and leave the Fermi level within 0.5 eV of the gap.", "Doping only moves the Fermi level in the static crystal's bands, which is crude at 10²¹ per cm³. Phonon drag and polarons are left out, and whether the crystal can be so doped or so heated isn't calculated."], "caution": "Some of these results are doubtful; see the notes after them.", "structure": {"cell": {"a": 4.051, "c": 19.847}, "sites": [["Ca", "2a", 0, 0, 0], ["La", "4e", 0, 0, 0.1781], ["Ta", "4e", 0, 0, 0.4007], ["N", "4e", 0, 0, 0.3041], ["N", "8g", 0, 0.5, 0.0839]], "relaxed_in": "r²SCAN", "starting_structure": "a calculated one, made by putting other elements into a structure from the Materials Project or the Crystallography Open Database and relaxing it with the learned potential PET-OMat"}, "values": {"net_doping_per_cm3": [1e+18, 1e+19, 1e+20, 1e+21], "seebeck_coefficient_microvolt_per_K": {"300 K": [514, 316, 123, 34], "600 K": [575, 382, 187, 62], "900 K": [68, 412, 236, 88]}, "seebeck_coefficient_with_scattering_by_density_of_states_microvolt_per_K": {"300 K": [511, 313, 119, 22], "600 K": [551, 365, 165, 32], "900 K": [-114, 364, 196, 50]}, "seebeck_coefficient_by_axis_microvolt_per_K": {"a": {"300 K": [514, 316, 123, 34], "600 K": [575, 382, 187, 62], "900 K": [70, 412, 236, 88]}, "c": {"300 K": [null, null, null, null], "600 K": [null, null, null, null], "900 K": [null, null, null, null]}}, "conductivity_over_relaxation_time_1e18_per_ohm_m_s": {"300 K": [0.037, 0.37, 3.7, 30], "600 K": [0.036, 0.36, 3.6, 30], "900 K": [0.084, 0.35, 3.4, 30]}, "conductivity_over_relaxation_time_by_axis_1e18_per_ohm_m_s": {"a": {"300 K": [0.056, 0.56, 5.5, 45], "600 K": [0.055, 0.54, 5.3, 45], "900 K": [0.13, 0.53, 5.1, 44]}, "c": {"300 K": [null, null, null, null], "600 K": [null, null, null, null], "900 K": [null, null, null, null]}}, "undoped_seebeck_coefficient_microvolt_per_K": {"600 K": -380, "900 K": -250}, "undoped_seebeck_coefficient_with_scattering_by_density_of_states_microvolt_per_K": {"600 K": -556, "900 K": -335}, "undoped_seebeck_coefficient_by_axis_microvolt_per_K": {"a": {"600 K": -379, "900 K": -249}, "c": {"600 K": null, "900 K": null}}, "undoped_conductivity_over_relaxation_time_1e18_per_ohm_m_s": {"600 K": 0.0046, "900 K": 0.092}, "undoped_conductivity_over_relaxation_time_by_axis_1e18_per_ohm_m_s": {"a": {"600 K": 0.0069, "900 K": 0.14}, "c": {"600 K": null, "900 K": null}}, "undoped_carriers_of_each_sign_per_cm3": {"600 K": 3.2e+16, "900 K": 7.6e+17}, "fermi_level_below_the_valence_band_top_eV": {"300 K": [-0.1, -0.04, 0.04, 0.32], "600 K": [-0.24, -0.12, 0.02, 0.32], "900 K": [-0.37, -0.22, -0.02, 0.31]}, "conductivity_mass_in_electron_masses": {"300 K": [0.75, 0.75, 0.77, 0.93], "600 K": [0.78, 0.78, 0.79, 0.94], "900 K": [0.81, 0.81, 0.83, 0.95]}, "seebeck_mass_in_electron_masses": {"300 K": [1.2, 1.2, 1.0, 1.1], "600 K": [0.98, 0.97, 0.93, 1.1], "900 K": [0.95, 0.94, 0.93, 1.0]}, "highest_power_factor_over_relaxation_time_1e10_W_per_m_K2_s": {"300 K": 6.0, "600 K": 13, "900 K": 24}, "doping_at_that_power_factor_per_cm3": {"300 K": 6e+19, "600 K": 2e+20, "900 K": 6e+20}, "seebeck_coefficient_at_that_power_factor_microvolt_per_K": {"300 K": 169, "600 K": 154, "900 K": 116}, "gap_of_these_bands_eV": 0.78}, "ground_state": {"method": "r²SCAN", "program": "dft", "energy_above_hull_meV_per_atom": 14, "magnetic_order": "none"}, "notes_on_the_results": {"notes": ["The bands are r²SCAN's, corrected by a fit to HSE06's own levels at 49 k-points. Near the edges the fit misses a point that is left out of it by about 1 meV, on average.", "The bands have a gap of 0.78 eV, against a gap of 0.29 eV in r²SCAN with spin–orbit coupling. HSE06 was made self-consistent on a thin k-mesh, which can widen a narrow gap by about 0.05 eV. HSE06 places f bands only roughly, so these results would be unreliable if the narrow f bands of La lay near a band edge, which this calculation doesn't tell.", "Within 0.3 eV of their top, the valence bands have maxima at the zone-boundary point k = (0.5, 0.5, 0.5) (one valley) and at the zone-boundary point k = (0.5, 0.5, 0) (one valley, 0.23 eV lower). Here k is in the reciprocal axes of the conventional cell. Valleys with a barrier of under 15 meV between them count as one. Where two bands cross, the interpolation can make the crossing look like a valley.", "The sums count the calculated bands' states within 1.2 eV of the band edges, with BoltzTraP2's limit on the Fermi function's argument (fd._FD_XMAX) set to 60. For the second set, our script finds the mean squared velocity at each energy in bins of 0.005 meV, on up to eight randomly shifted k-meshes.", "BoltzTraP2 interpolated the bands from 243 k-points that symmetry leaves distinct, and misses further points near the edges by about 1 meV. The crystal's lattice planes lie up to 9.9 Å apart, so each k-point near a band edge was put on a line of 12 across the zone, at right angles to those planes. As a check, the sums were repeated with lines of half as many, and with a Fourier series that is smoother from one line to the next, each time with other random shifts. That changes the given tables of Seebeck coefficients and conductivities by 3% or less, with a coefficient's size taken as at least 86 μV/K and at most 500. Any that it changes by over 5%, or doesn't give, is null, as is an axis's coefficient wherever its conductivity is. So is any mass or power factor that rests on one, or itself changes by over 10%, or whose best doping isn't settled. The values along an axis are null wherever it conducts under 2% as well as the best, since the fit's errors of a few meV can exceed the bands' own dispersion along it.", "The undoped crystal's own electrons and holes change the coefficient by 10 μV/K or more up to 10¹⁹ per cm³ at 900 K, and the second set's often at heavier doping and lower temperature too. Those values hang on the gap, and on giving electrons and holes the same relaxation time.", "The undoped values hang on the gap, and the coefficient above all on the assumption that electrons and holes have the same relaxation time. At 600 K they hold only for a perfect crystal, since a real one's defects can outnumber so few carriers. At 300 K so few carriers cross the gap that they aren't given.", "The values without an axis are for grains of all orientations side by side. It can conduct under 5% as well along c as it does at best, so the coefficient there is of little use, and a few carriers of the other sign can set it.", "The remaining notes are on the crystal's structure and ground state.", "In r²SCAN, a gap as narrow as this crystal's is often half the real one, or less."]}, "run_times": {"this_property": ["r²SCAN+SOC single point with band energies, 7 runs (11 atoms, 100 k-points): from 6 s (bands at 6 k-points) to 37 s (bands at 64 k-points) on 16 vCPUs, summing to 1.7 min.", "r²SCAN+SOC single point with band energies (11 atoms, 100 k-points, bands at 5 k-points): 34 s on 4 vCPUs (Intel Xeon).", "Gaussian-process model of a hybrid's correction to the bands, 3 runs: 1 s each on 4 vCPUs (AMD EPYC), summing to 3 s.", "HSE06+SOC single point with band energies, 2 runs (11 atoms, 25 k-points, light settings): 50 s (bands at 19 k-points) and 66 s (bands at 24 k-points) on 16 vCPUs.", "r²SCAN+SOC single point with band energies (11 atoms, 100 k-points, bands at 72 k-points): 16 s on 16 vCPUs (Intel Xeon).", "BoltzTraP2, band interpolation and Boltzmann transport, 3 runs (11 atoms, 7 bands): from 13 s (243 irreducible k-points) to 19 s (211 irreducible k-points) on 4 vCPUs (AMD EPYC), summing to 51 s.", "BoltzTraP2, band interpolation and search for valleys (11 atoms, 7 bands, 177 irreducible k-points): 9 s on 4 vCPUs (AMD EPYC).", "Together these used 68 vCPU-minutes."]}}